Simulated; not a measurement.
{"film": "amorphous InGaZnO₄", "defect": "one added H", "method": "Plane-wave PAW DFT in VASP 6.6.1, with the potentials In_d, Ga_d_GW, Zn, O and H, at 450 eV, in a periodic amorphous cell of about 72 metal atoms, made self-consistent at the one k-point (¼, ¼, ¼). Each run begins with a rough one in PBEsol, which in a charged cell gives a BRMIX warning, as it starts from neutral atoms. Every run is a single point at a structure that r²SCAN relaxed in our DFT code, in a cell that a learned potential had quenched. A defect's structure is a minimum from a search about one site. It needn't be the lowest there, nor its charge the stable one. The cell has one defect for about 100 O, and a uniform background cancels any charge. Its O are matched to the perfect film's by the least movement, which also names any vacant site, and a distance from the defect is from the nearest of that site and its H. r²SCAN and LAK are meta-GGAs, and HSE06 is a screened hybrid. A shift is a core electron's binding energy, as XPS sees it, less its element's mean in the perfect cell. An initial-state shift has no hole, and is that of the depth of r²SCAN's 1s level, for the metals too. A shift with the hole comes from the cost in total energy of taking an electron from one atom's O 1s, In 3d, Ga 2p or Zn 2p shell and out of the cell, while the valence electrons relax, without spin, and the atoms and the other core electrons are held. That cost less the 1s level's depth is set against its mean over eight O, or two atoms of that metal, drawn at random from the perfect cell, and the difference is added to the initial-state shift. A defect's cell is aligned with the perfect one on the levels of the half of the atoms that lie furthest from the defect. The atoms described are any hydroxyl's O, the nearest metal to any H on metal and, where electrons are trapped, the nearby metal or pair of metals whose spheres gain most s electrons in r²SCAN. Beside an H, those must also match the metals that hold the electrons in our DFT code. If that leaves no O or no metal, the most changed one is added, which is that within 4 Å whose 1s level the defect moves most, up or down. In, Ga and Zn count as bonded to O within 2.65, 2.35 and 2.5 Å, and to H within 2.45, 2.2 and 2.25, and H to O within 1.3.", "film's_making": "The film is modelled by 8 cubic, periodic and stoichiometric cells of 168 atoms, with no surface and no hydrogen of their own. A learned potential cooled each from a melt, at 10 K/ps from 1,900 to 700 K, at no pressure. r²SCAN relaxed the cells to zero pressure, though a cube keeps a shear stress of about 1 GPa, and aged them: it put a vacancy (neutral, and +2) or a proton at each O, or a hydride beside each metal atom, relaxed, undid that and relaxed again, and kept any form that was over 0.04 eV lower with no O–O or metal–metal bond. A wider search can still find lower ones. A sputtered or ALD film isn't made so, and its structure may differ.", "known_errors": "An initial-state shift can have the wrong sign beside a defect: in our first 450 or so defects, r²SCAN's hole added 0.4 to 1.0 eV at a hydroxyl, and took 0.3 to 1.0 eV from a metal with trapped electrons, 0.2 ± 0.1 from a hydride's metal and 0.1 ± 0.2 from an O beside a vacancy. Beside a charged defect that was alone, with no free carriers, the shifts would be roughly 0.2 eV higher for each positive charge and lower for each negative one, which can be 100% of them, and that isn't added. The few drawn atoms leave the zero of the shifts with a hole unsure by about 0.04 eV, or 8% of a shift of 0.5 eV. In five defects' cells, a cutoff of 600 eV or four k-points moved r²SCAN's shifts by at most 0.01 eV, or 2% of their mean size. Between gases, such shifts were within about 5% of those of PySCF with all electrons, though each metal had only two or three gases. No larger cell was tried, and no second code has repeated a film.", "lab_check": "Against hydroxyls' measured O 1s shifts in eight crystalline hydroxides and oxyhydroxides, r²SCAN's were 14% (0.16 eV) off on average, mostly too small, which passes our bar of 25%. LAK's and HSE06's were 12% off. In amorphous InGaZnO₄, ZnGa₂O₄ and ZnAl₂O₄, seven separations of O 1s from a metal's line, less the same in that metal's own oxide, were 92% (0.23 eV) off in r²SCAN, which misses that bar, though the sources themselves scatter by 0.1 to 0.3 eV. The shifts of metal–metal bonds in GaSe and InSe had the right sign and were 33% too small, but are too few for a test. No shift at a vacancy or a hydride was checked.", "series": "XPS shifts: added H atoms in amorphous InGaZnO₄", "cell": {"name": "cell 4, site 162, from a later search", "atoms_with_no_defect": "In24 Ga24 Zn24 O96", "side_Å": 12.96, "film's_density_g/cm³": 5.84}, "charge": "−1", "hydrogen_is": "H on metal", "atoms_within_4_Å_of_the_defect_or_described_below,_by_their_numbers_in_this_cell,_xyz_in_Å": "H 168: 0.00 0.00 0.00; In 12: -0.41 -1.45 0.98; In 19: 1.66 1.28 -0.54; Zn 57: -1.18 1.64 1.38; O 160: 0.10 2.47 0.20; O 101: -0.02 -2.57 -0.78; O 74: -1.40 -0.10 2.30; O 93: 2.48 -0.54 -1.27; O 95: -1.66 -0.41 -2.30; O 94: 2.45 0.96 1.48; O 152: 1.00 1.40 -2.53; Ga 27: -2.80 0.58 -1.22; O 129: 1.10 -1.68 2.51; O 159: -2.98 1.16 0.57; Ga 28: -1.29 -2.18 -2.05; O 162: -3.33 -1.66 0.19; In 22: 1.76 -0.39 -3.29; Zn 50: 1.59 -3.39 -0.32; Zn 63: 2.98 -0.78 2.32; O 78: -1.55 -3.05 1.79; Zn 71: -0.35 -0.61 3.84; Ga 29: -0.51 3.87 -0.82", "about_this_form": ["This form came from a search for H on metal, which usually isn't the lowest at this charge: in r²SCAN a hydroxyl beside a metal–metal bond is often lower.", "The film doesn't go back once this defect is undone, so its changes include a lasting rearrangement."], "atoms": [{"line": "O 1s of atom 78", "is": "the most changed O within 4 Å", "neighbours_(and_how_many_O_each_metal_has)": "Ga at 1.81 Å (4 O), Zn at 1.97 Å (5 O), In at 2.12 Å (4 O)", "from_the_defect_Å": 3.86, "in_the_perfect_film": "Ga at 1.85 Å (4 O), Zn at 2.05 Å (5 O), In at 2.16 Å (5 O), Zn at 2.23 Å (4 O)", "moved_from_there_Å": 0.52, "initial-state_shift_in_r²SCAN_eV": -0.18, "of_which_the_change_from_the_perfect_film_eV": -0.93, "shift_with_the_hole_eV": {"r²SCAN": -0.13, "LAK": -0.12, "HSE06": -0.15}}, {"line": "In 3d of atom 12", "is": "the nearest metal to an H on metal", "neighbours": "O at 2.12, 2.12, 2.14 and 2.16 Å; H at 1.80 Å; nearest metal Zn at 2.98 Å", "from_the_defect_Å": 1.8, "in_the_perfect_film": "O at 2.01, 2.10, 2.16, 2.18 and 2.36 Å; nearest metal Ga at 2.97 Å", "moved_from_there_Å": 0.55, "initial-state_shift_in_r²SCAN_eV": 0.22, "of_which_the_change_from_the_perfect_film_eV": -0.51, "shift_with_the_hole_eV": {"r²SCAN": 0.06, "LAK": 0.09, "HSE06": 0.05}}], "other_atoms_within_4_Å": {"columns": "the atom (and its neighbours), its distance from the defect in Å, its initial-state shift in r²SCAN, and the change in that from the perfect film, in eV", "rows": ["In 19 (5 O and 1 H, was 5 O) 2.17 -0.32 -0.09", "Zn 57 (4 O) 2.44 0.06 0.05", "O 160 (InGaZn) 2.48 -0.21 -0.07", "O 101 (InGaZn) 2.69 0.18 -0.11", "O 74 (In2Zn2) 2.70 -0.01 -0.51", "O 93 (In3) 2.84 -0.47 0.06", "O 95 (Ga2Zn) 2.87 0.49 0.21", "O 94 (InGaZn) 3.02 -0.17 -0.16", "O 152 (In3) 3.06 -0.89 -0.01", "Ga 27 (4 O) 3.11 0.23 0.15", "O 129 (InGaZn2) 3.21 0.52 -0.03", "O 159 (InGa2Zn) 3.25 0.13 0.18", "Ga 28 (4 O) 3.26 0.20 0.12", "O 162 (InGaZn) 3.73 -0.12 -0.13", "In 22 (5 O) 3.75 -0.12 0.08", "Zn 50 (3 O, was 4 O) 3.75 0.56 0.47", "Zn 63 (4 O) 3.85 0.03 -0.10", "Zn 71 (4 O) 3.91 -0.15 0.01", "Ga 29 (4 O) 3.99 -0.11 0.00"]}, "initial-state_shifts_in_r²SCAN_of_the_cell's_96_O": {"mean_change_from_the_perfect_film_of_the_11_within_4_Å_eV": -0.14, "greatest_eV": {"here": 1.14, "at_the_same_sites_in_the_perfect_film": 1.13}, "number_over_+0.8_eV": {"here": 2, "at_the_same_sites_in_the_perfect_film": 1}}, "rough_addition_to_the_shifts_beside_the_defect_if_it_were_alone,_with_no_background_or_free_carriers,_as_a_point_charge_in_the_film's_calculated_static_permittivity_eV": -0.2, "mean_seconds_for_one_hole_on_16_vCPUs,_with_the_last_two_starting_from_r²SCAN's_orbitals": {"the start in PBEsol": 290, "r²SCAN": 490, "LAK": 570, "HSE06": 2782}, "run_times": ["r²SCAN ground state, with core levels and field gradients, in VASP, 2 runs (168 to 169 atoms): 688 to 1,881 s each on 16 vCPUs (Intel Xeon).", "single points with a core hole in r²SCAN, then LAK, then HSE06, in VASP, 2 runs (169 atoms): 3,922 to 4,350 s each on 16 vCPUs (AMD EPYC, Intel Xeon).", "LAK ground state, with core levels and field gradients, in VASP (169 atoms): 1,017 s on 16 vCPUs (AMD EPYC).", "HSE06 ground state, with core levels and field gradients, in VASP (169 atoms): 5,060 s on 16 vCPUs (AMD EPYC)."]}